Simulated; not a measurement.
{"formula": "La5C2Cl9", "space_group": "P-1", "property": "band gap under pressure", "method": {"name": "r²SCAN, from cells of slightly less and more volume with the shape and atoms relaxed, at 0 K", "program": "dft", "known_error": "In our tests of r²SCAN on nine mostly stiff crystals without moments, the gap's dE/d ln V was on average 1.0 eV from the measured one and its dE/dP 7 meV per GPa, though a soft crystal's error per GPa can be many times that."}, "notes": ["The remaining notes are on the crystal's structure and ground state.", "The gap of a halide in r²SCAN is typically 25 to 35% too narrow, by our tests."], "values": {"gap_slope_with_pressure_meV_per_GPa": -45.7, "gap_slope_with_log_volume_eV": 1.64, "least_direct_gap_slope_with_log_volume_eV": 1.28, "hydrostatic_bulk_modulus_GPa": 36.0}, "structure": {"cell": {"a": 8.697, "b": 8.742, "c": 12.035, "alpha": 84.74, "beta": 85.6, "gamma": 61.34}, "sites": [["La", "2i", 0.1039, 0.2025, 0.5064], ["La", "2i", 0.1275, 0.7678, 0.7708], ["La", "2i", 0.2058, 0.1818, 0.9934], ["La", "2i", 0.2333, 0.4201, 0.2423], ["La", "2i", 0.3908, 0.9006, 0.283], ["C", "2i", 0.1442, 0.1951, 0.3115], ["C", "2i", 0.1734, 0.1855, 0.1898], ["Cl", "1a", 0, 0, 0], ["Cl", "1f", 0.5, 0, 0.5], ["Cl", "2i", 0.0809, 0.8378, 0.27], ["Cl", "2i", 0.1583, 0.3731, 0.7579], ["Cl", "2i", 0.1742, 0.5519, 0.0053], ["Cl", "2i", 0.2154, 0.8301, 0.5322], ["Cl", "2i", 0.2194, 0.4601, 0.4783], ["Cl", "2i", 0.3924, 0.9159, 0.7765], ["Cl", "2i", 0.4585, 0.8244, 0.0517], ["Cl", "2i", 0.4874, 0.4865, 0.7307]], "relaxed_in": "r²SCAN", "starting_structure": "a measured one from the Crystallography Open Database"}, "ground_state": {"method": "r²SCAN", "program": "dft", "energy_above_hull_meV_per_atom": 0, "band_gap_eV": 1.85, "magnetic_order": "none"}, "notes_on_the_results": {"notes": ["With 2% less and more volume (steps of 0.02 in ln V), and the shape and atoms relaxed, the pressure changes by +0.77 and −0.67 GPa, which is a bulk modulus of 36.0 GPa. Each 1% of volume changes a by 0.20%, b by 0.22% and c by 0.57%, and the angles too.", "The r²SCAN gap changes by −35 meV when squeezed and by +31 meV when stretched, so dE/d ln V is 1.64 eV and dE/dP is −45.7 meV per GPa.", "The least direct gap changes by −25 meV when squeezed and by +26 meV when stretched, so its dE/d ln V is 1.28 eV and its dE/dP is −35.6 meV per GPa."]}, "run_times": {"this_property": ["r²SCAN relaxation in a fixed cell, 11 runs (32 atoms, 75 k-points): from 81 s (3 steps) to 2.3 min (5 steps) on 16 vCPUs (AMD EPYC), summing to 19 min.", "r²SCAN single point with band energies, 3 runs (32 atoms, 18 k-points): from 23 s to 34 s (both of those: bands at 38 k-points) on 16 vCPUs (AMD EPYC), summing to 90 s.", "Together these used 5.4 vCPU-hours."]}}